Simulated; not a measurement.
{"series": "Ions by the loss of X from Mg(EtCp)X, in the gas", "what_changes": "the ligand X", "about": "These values are gathered from the members' own records, and the series may have further members that aren't given here. A pair of members is compared in the methods that have both. The methods disagree on it if two put it in opposite orders, each by more than any stated margin, and it's otherwise too close to tell if one is within that margin. Signs are counted likewise. A percentage is null where the mean size is within the margin. Agreement between methods doesn't show that they're right.", "quantities": [{"quantity": "the threshold at 0 K of dissociative attachment, with the electron on what is lost, in eV", "methods_and_checks": ["A threshold is the least energy that an electron has to bring for the parts at rest, with no barrier or resonance calculated, and a negative one means that the step gives out energy. Single points in PySCF, in a triple-zeta basis with diffuse functions (quadruple zeta for CCSD(T)), on ωB97X-D3(BJ) structures, with a shared spin–orbit shift and, unless the value is vertical, zero-point energy. A member may never have been made. Each ion has the lowest form that any start reached. Other isomers weren't searched for, and may lie lower. Thresholds of attachment aren't checked against measurements."], "members": [{"member": "e⁻ + Mg(EtCp)2 → Mg(EtCp) + EtCp⁻ (X = EtCp, ethylcyclopentadienyl)", "ωB97M-V": 1.85, "PBE0-D3(BJ)": 1.68, "r²SCAN-D4": 1.66, "B2GP-PLYP-D3(BJ)": 1.72}, {"member": "e⁻ + Mg(EtCp)F → Mg(EtCp) + F⁻ (X = F)", "ωB97M-V": 2.81, "PBE0-D3(BJ)": 2.65, "r²SCAN-D4": 2.7, "B2GP-PLYP-D3(BJ)": 2.71, "CCSD(T)": 2.79}, {"member": "e⁻ + Mg(EtCp)(NH2) → Mg(EtCp) + NH2⁻ (X = NH2, amido)", "ωB97M-V": 3.01, "PBE0-D3(BJ)": 2.85, "r²SCAN-D4": 2.82, "B2GP-PLYP-D3(BJ)": 2.9, "CCSD(T)": 2.88}, {"member": "e⁻ + Mg(EtCp)(OH) → Mg(EtCp) + OH⁻ (X = OH, hydroxo)", "ωB97M-V": 3.03, "PBE0-D3(BJ)": 2.86, "r²SCAN-D4": 2.88, "B2GP-PLYP-D3(BJ)": 2.92, "CCSD(T)": 2.94}], "agreement": {"margin": 0.05, "all methods": {"on_each_member's_sign": {"agree": 4, "disagree": 0}, "on_each_pair's_order": {"agree": 5, "disagree": 0, "too_close_to_tell": 1}}, "PBE0-D3(BJ) against ωB97M-V": {"on_each_member's_sign": {"agree": 4, "disagree": 0}, "on_each_pair's_order": {"agree": 5, "disagree": 0, "too_close_to_tell": 1}, "mean_difference": -0.165, "mean_absolute_difference_as_percent_of_the_mean_size": 6.2, "mean_absolute_difference_in_changes_between_members_as_percent_of_their_mean_size": 1.1}, "r²SCAN-D4 against ωB97M-V": {"on_each_member's_sign": {"agree": 4, "disagree": 0}, "on_each_pair's_order": {"agree": 5, "disagree": 0, "too_close_to_tell": 1}, "mean_difference": -0.16, "mean_absolute_difference_as_percent_of_the_mean_size": 6.0, "mean_absolute_difference_in_changes_between_members_as_percent_of_their_mean_size": 7.5}, "B2GP-PLYP-D3(BJ) against ωB97M-V": {"on_each_member's_sign": {"agree": 4, "disagree": 0}, "on_each_pair's_order": {"agree": 5, "disagree": 0, "too_close_to_tell": 1}, "mean_difference": -0.112, "mean_absolute_difference_as_percent_of_the_mean_size": 4.2, "mean_absolute_difference_in_changes_between_members_as_percent_of_their_mean_size": 2.4}, "CCSD(T) against ωB97M-V": {"on_each_member's_sign": {"agree": 3, "disagree": 0}, "on_each_pair's_order": {"agree": 2, "disagree": 0, "too_close_to_tell": 1}, "mean_difference": -0.08, "mean_absolute_difference_as_percent_of_the_mean_size": 2.7, "mean_absolute_difference_in_changes_between_members_as_percent_of_their_mean_size": 50.0}}}, {"quantity": "the threshold at 0 K of dissociative ionisation, in eV", "methods_and_checks": ["A threshold is the least energy that an electron has to bring for the parts at rest, with no barrier or resonance calculated, and a negative one means that the step gives out energy. Single points in PySCF, in a triple-zeta basis with diffuse functions (quadruple zeta for CCSD(T)), on ωB97X-D3(BJ) structures, with a shared spin–orbit shift and, unless the value is vertical, zero-point energy. A member may never have been made. Each ion has the lowest form that any start reached. Other isomers weren't searched for, and may lie lower. The check that follows covers only the members that are marked as within it. On 16 measured thresholds of dissociative ionisation (of halomethanes, three hydrides and three carbonyls), ωB97M-V is off by a mean of 0.25 eV (2.1%), which passes the limit of 3% that was set beforehand, as do its trends."], "members": [{"member": "e⁻ + Mg(EtCp)2 → Mg(EtCp)⁺ + EtCp + 2 e⁻ (X = EtCp, ethylcyclopentadienyl)", "ωB97M-V": 9.79, "PBE0-D3(BJ)": 9.73, "r²SCAN-D4": 9.68, "B2GP-PLYP-D3(BJ)": 9.89}, {"member": "e⁻ + Mg(EtCp)F → Mg(EtCp)⁺ + F + 2 e⁻ (X = F)", "ωB97M-V": 12.43, "PBE0-D3(BJ)": 12.31, "r²SCAN-D4": 12.44, "B2GP-PLYP-D3(BJ)": 12.49, "CCSD(T)": 12.55}, {"member": "e⁻ + Mg(EtCp)(NH2) → Mg(EtCp)⁺ + NH2 + 2 e⁻ (X = NH2, amido)", "ωB97M-V": 9.96, "PBE0-D3(BJ)": 9.84, "r²SCAN-D4": 9.8, "B2GP-PLYP-D3(BJ)": 9.98, "CCSD(T)": 10.02}, {"member": "e⁻ + Mg(EtCp)(OH) → Mg(EtCp)⁺ + OH + 2 e⁻ (X = OH, hydroxo)", "ωB97M-V": 11.01, "PBE0-D3(BJ)": 10.88, "r²SCAN-D4": 10.94, "B2GP-PLYP-D3(BJ)": 11.09, "CCSD(T)": 11.14}], "agreement": {"margin": 0.05, "all methods": {"on_each_member's_sign": {"agree": 4, "disagree": 0}, "on_each_pair's_order": {"agree": 6, "disagree": 0}}, "PBE0-D3(BJ) against ωB97M-V": {"on_each_member's_sign": {"agree": 4, "disagree": 0}, "on_each_pair's_order": {"agree": 6, "disagree": 0}, "mean_difference": -0.107, "mean_absolute_difference_as_percent_of_the_mean_size": 1.0, "mean_absolute_difference_in_changes_between_members_as_percent_of_their_mean_size": 2.3}, "r²SCAN-D4 against ωB97M-V": {"on_each_member's_sign": {"agree": 4, "disagree": 0}, "on_each_pair's_order": {"agree": 6, "disagree": 0}, "mean_difference": -0.0825, "mean_absolute_difference_as_percent_of_the_mean_size": 0.8, "mean_absolute_difference_in_changes_between_members_as_percent_of_their_mean_size": 6.1}, "B2GP-PLYP-D3(BJ) against ωB97M-V": {"on_each_member's_sign": {"agree": 4, "disagree": 0}, "on_each_pair's_order": {"agree": 6, "disagree": 0}, "mean_difference": 0.065, "mean_absolute_difference_as_percent_of_the_mean_size": 0.6, "mean_absolute_difference_in_changes_between_members_as_percent_of_their_mean_size": 2.9}, "CCSD(T) against ωB97M-V": {"on_each_member's_sign": {"agree": 3, "disagree": 0}, "on_each_pair's_order": {"agree": 3, "disagree": 0}, "mean_difference": 0.103, "mean_absolute_difference_as_percent_of_the_mean_size": 0.9, "mean_absolute_difference_in_changes_between_members_as_percent_of_their_mean_size": 2.8}}}, {"quantity": "the threshold at 0 K of dissociative attachment, with the electron on what remains, in eV", "methods_and_checks": ["A threshold is the least energy that an electron has to bring for the parts at rest, with no barrier or resonance calculated, and a negative one means that the step gives out energy. Single points in PySCF, in a triple-zeta basis with diffuse functions (quadruple zeta for CCSD(T)), on ωB97X-D3(BJ) structures, with a shared spin–orbit shift and, unless the value is vertical, zero-point energy. A member may never have been made. Each ion has the lowest form that any start reached. Other isomers weren't searched for, and may lie lower. Thresholds of attachment aren't checked against measurements."], "members": [{"member": "e⁻ + Mg(EtCp)2 → Mg(EtCp)⁻ + EtCp (X = EtCp, ethylcyclopentadienyl)", "ωB97M-V": 2.38, "PBE0-D3(BJ)": 2.32, "r²SCAN-D4": 2.37, "B2GP-PLYP-D3(BJ)": 2.47}, {"member": "e⁻ + Mg(EtCp)F → Mg(EtCp)⁻ + F (X = F)", "ωB97M-V": 5.01, "PBE0-D3(BJ)": 4.9, "r²SCAN-D4": 5.12, "B2GP-PLYP-D3(BJ)": 5.07, "CCSD(T)": 5.04}, {"member": "e⁻ + Mg(EtCp)(NH2) → Mg(EtCp)⁻ + NH2 (X = NH2, amido)", "ωB97M-V": 2.54, "PBE0-D3(BJ)": 2.43, "r²SCAN-D4": 2.48, "B2GP-PLYP-D3(BJ)": 2.56, "CCSD(T)": 2.51}, {"member": "e⁻ + Mg(EtCp)(OH) → Mg(EtCp)⁻ + OH (X = OH, hydroxo)", "ωB97M-V": 3.6, "PBE0-D3(BJ)": 3.48, "r²SCAN-D4": 3.63, "B2GP-PLYP-D3(BJ)": 3.67, "CCSD(T)": 3.64}], "agreement": {"margin": 0.05, "all methods": {"on_each_member's_sign": {"agree": 4, "disagree": 0}, "on_each_pair's_order": {"agree": 6, "disagree": 0}}, "PBE0-D3(BJ) against ωB97M-V": {"on_each_member's_sign": {"agree": 4, "disagree": 0}, "on_each_pair's_order": {"agree": 6, "disagree": 0}, "mean_difference": -0.1, "mean_absolute_difference_as_percent_of_the_mean_size": 3.0, "mean_absolute_difference_in_changes_between_members_as_percent_of_their_mean_size": 2.0}, "r²SCAN-D4 against ωB97M-V": {"on_each_member's_sign": {"agree": 4, "disagree": 0}, "on_each_pair's_order": {"agree": 6, "disagree": 0}, "mean_difference": 0.0175, "mean_absolute_difference_as_percent_of_the_mean_size": 1.6, "mean_absolute_difference_in_changes_between_members_as_percent_of_their_mean_size": 6.1}, "B2GP-PLYP-D3(BJ) against ωB97M-V": {"on_each_member's_sign": {"agree": 4, "disagree": 0}, "on_each_pair's_order": {"agree": 6, "disagree": 0}, "mean_difference": 0.06, "mean_absolute_difference_as_percent_of_the_mean_size": 1.8, "mean_absolute_difference_in_changes_between_members_as_percent_of_their_mean_size": 2.5}, "CCSD(T) against ωB97M-V": {"on_each_member's_sign": {"agree": 3, "disagree": 0}, "on_each_pair's_order": {"agree": 3, "disagree": 0}, "mean_difference": 0.0133, "mean_absolute_difference_as_percent_of_the_mean_size": 0.9, "mean_absolute_difference_in_changes_between_members_as_percent_of_their_mean_size": 2.8}}}]}